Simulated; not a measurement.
{"formula": "NaICl3", "space_group": "C2/m", "property": "effective masses", "method": {"name": "r²SCAN+rVV10 without spin–orbit coupling or phonons, as the bare bands' conductivity masses, averaged over each edge's carriers at 300 K", "program": "The DFT code and BoltzTraP2 26.3.1", "known_error": "We have no test on bands as narrow as its holes', whose masses depend strongly on the functional, and whose real carriers often hop as small polarons, while in our tests the electrons' masses of 12 semiconductors were 8% off HSE06's."}, "notes": ["A carrier's mass is the harmonic mean over directions.", "The distance to the next band is the least at one k-point, among the states within 0.1 eV of the edge.", "Spin–orbit coupling on its heavy atoms can change the masses markedly.", "Coordinates of k are in the reciprocal axes of the conventional cell.", "The remaining notes are on the crystal's structure and ground state.", "The gap of a halide in r²SCAN+rVV10 is typically 25 to 35% too narrow, by our tests."], "caution": "Some of these results are doubtful; see the notes after them.", "structure": {"cell": {"a": 7.427, "b": 8.273, "c": 8.562, "beta": 92.32}, "sites": [["Na", "4g", 0, 0.2334, 0], ["I", "4i", 0.4087, 0, 0.654], ["Cl", "4i", 0.2613, 0, 0.9681], ["Cl", "8j", 0.0948, 0.1989, 0.3228]], "relaxed_in": "r²SCAN+rVV10", "starting_structure": "a calculated one from the Alexandria database"}, "values": {"electron_mass_mₑ": 1.4, "electron_masses_by_direction_mₑ": {"at 15° from [10−1]": 0.66, "along b": 1.8, "at 23° from [101]": 39}, "electron_density_of_states_mass_mₑ": 3.3, "effective_density_of_conduction_states_at_300_K_per_cm3": 1.5e+20, "conduction_bottom_at": "Γ", "distance_to_the_next_conduction_band_eV": 1.3, "hole_mass_mₑ": 7.6, "hole_masses_by_direction_mₑ": {"at 12° from c": 6.4, "along b": 8.4, "at 12° from the normal to the bc plane": 8.5}, "hole_density_of_states_mass_mₑ": 11, "effective_density_of_valence_states_at_300_K_per_cm3": 9.6e+20, "valence_top_at": "near k = (0.61, 0, −0.24)", "distance_to_the_next_valence_band_eV": 0.11}, "ground_state": {"method": "r²SCAN+rVV10", "program": "dft", "energy_above_hull_meV_per_atom": 36, "magnetic_order": "none"}, "notes_on_the_results": {"notes": ["HSE06 puts the valence top near k = (0, 0.49, 0.5), so the holes' masses may differ from these.", "The remaining notes are on the crystal's structure and ground state.", "The crystal's relaxation moved far from the starting structure.", "The crystal's relaxation began in space group P-1 with 10 atoms in the primitive cell, and ended within 0.03 Å of the higher symmetry of space group C2/m."]}, "run_times": {"this_property": ["r²SCAN+rVV10 single point with band energies, 5 runs (10 atoms, 36 k-points): from 7 s (bands at 110 k-points) to 16 s (bands at 269 k-points) on 16 vCPUs (Intel Xeon), summing to 48 s.", "r²SCAN+rVV10 single point with band energies (10 atoms, 36 k-points, bands at 1 k-point): 15 s on 4 vCPUs (Intel Xeon).", "BoltzTraP2, band interpolation and Boltzmann transport (10 atoms, 4 bands, 649 irreducible k-points): 6 s on 4 vCPUs (AMD EPYC).", "Together these used 14 vCPU-minutes."]}}